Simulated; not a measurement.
{"material": "amorphous Co₇₂B₂₈", "nominal_atomic_percent": {"B": 28.0, "Co": 72.0}, "how_its_cells_were_made": "The learned potential PET-OMat-S 1.0 cooled 4 melts of about 100 atoms (starting temperature 2500 to 2700 K) at 68 to 74 K/ps, with its pressure corrected to DFT's, to 45% of their starting temperature, and then to 300 K in a few ps. VASP, in r²SCAN at one k-point, with collinear spin from a ferromagnetic start, then relaxed each glass's atoms and volume at 0 K. So fast a quench leaves more disorder than a real glass has, and the composition may really crystallise or unmix.", "cell": "Number 1 of 4. One cell's values scatter about the glass's.", "atoms_in_the_cell": {"B": 28, "Co": 72}, "structure": {"method": "A learned potential's quench, relaxed in r²SCAN by VASP.", "cubic_cell_side_angstrom": 9.75, "positions_angstrom": {"B": [[5.8, 6.03, 6.2], [8.46, 0.96, 7.36], [1.62, 9.12, 5.77], [4.42, 4.19, 3.33], [7.01, 3.79, 1.27], [1.2, 2.64, 5.81], [5.95, 8.9, 0.61], [8.71, 0.38, 5.76], [9.62, 9.37, 2.92], [4.81, 2.62, 7.61], [3.1, 0.92, 1.22], [0.12, 4.12, 6.22], [6.33, 0.66, 3.08], [0.64, 3.36, 2.15], [3.64, 7.33, 1.56], [3.96, 3.98, 6.71], [1.79, 1.8, 8.43], [8.64, 0.31, 0.38], [2.07, 5.77, 8.07], [7.22, 3.08, 4.64], [7.67, 5.69, 7.27], [2.83, 7.68, 3.07], [3.35, 7.62, 8.17], [5.08, 5.38, 9.13], [8.21, 5.76, 3.82], [8.28, 7.34, 7.7], [5.42, 6.88, 4.7], [7.58, 3.03, 9.32]], "Co": [[0.99, 3.62, 8.08], [2.8, 9.44, 7.48], [9.29, 1.84, 8.97], [6.24, 6.88, 7.99], [5.54, 7.0, 0.8], [0.63, 3.73, 4.2], [0.24, 5.35, 2.45], [6.65, 7.34, 3.15], [7.6, 7.88, 9.68], [1.48, 0.25, 9.58], [7.07, 5.13, 9.4], [5.99, 2.76, 2.97], [3.75, 1.42, 9.06], [5.91, 4.41, 7.37], [4.83, 0.69, 6.59], [5.66, 2.89, 9.51], [9.27, 6.34, 0.15], [4.7, 7.9, 6.47], [7.42, 7.0, 5.54], [7.51, 9.3, 1.91], [0.54, 0.78, 4.44], [5.3, 0.92, 1.2], [0.07, 5.92, 7.38], [8.97, 7.37, 2.71], [1.75, 2.66, 0.52], [7.57, 5.71, 1.78], [0.12, 6.12, 4.99], [3.43, 8.62, 4.67], [7.58, 1.92, 1.26], [9.13, 3.88, 0.61], [1.06, 8.08, 4.1], [3.95, 2.77, 1.56], [8.21, 8.91, 4.33], [2.23, 5.92, 4.07], [0.76, 0.9, 6.93], [3.36, 6.23, 9.74], [5.15, 2.89, 5.39], [8.24, 1.44, 3.48], [2.08, 2.04, 2.89], [3.0, 3.33, 4.53], [2.12, 7.21, 6.37], [6.73, 1.17, 5.15], [3.47, 8.79, 0.25], [2.06, 4.72, 6.24], [1.41, 5.04, 0.17], [7.19, 9.11, 6.88], [8.85, 2.38, 5.81], [0.05, 8.61, 1.01], [4.4, 6.31, 3.04], [9.21, 9.12, 8.45], [0.11, 1.29, 1.74], [6.81, 2.17, 7.32], [1.64, 7.03, 1.61], [5.18, 4.7, 1.4], [9.58, 8.23, 6.31], [5.17, 9.0, 8.49], [2.69, 0.99, 5.14], [4.84, 8.74, 2.49], [2.53, 4.46, 2.26], [1.39, 7.61, 8.89], [6.31, 5.0, 3.9], [5.78, 8.93, 4.69], [8.04, 4.63, 5.55], [8.3, 3.74, 2.98], [3.99, 5.87, 7.46], [3.52, 3.92, 8.85], [6.98, 0.63, 9.09], [2.02, 9.47, 2.37], [2.89, 2.36, 6.92], [4.26, 5.27, 5.18], [4.37, 1.09, 3.6], [8.46, 3.91, 7.8]]}}, "density": {"method": "The volume that VASP's r²SCAN gave after the learned potential's quench.", "known_error": "Against 31 measured amorphous metals it was 3% high on average, and its root-mean-square error in a change was 9%.", "g_per_cm3": 8.14}}